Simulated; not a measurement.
{"formula": "Rb3LiOsO4", "space_group": "C2/c", "property": "Mössbauer parameters", "of": {"nucleus": "189Os"}, "method": {"name": "r²SCAN", "program": "dft", "known_error": "These runs use the DFT code's usual PAW data, as the ground state did."}, "notes": ["The parameters are for atoms at rest. Velocities are for the γ ray of 36.2 keV. The coupling is eQVzz, for the ground level's tabulated quadrupole moment Q of +860 mb (Stone, IAEA, INDC(NDS)-0833, 2021).", "The hyperfine field rests on the calculated magnetic order, leaves out its orbital and dipolar parts, which can be as large, and isn't given as a value. It has hardly been tested at this nucleus, and may be several times off.", "The isomer shift is against a source of ¹⁸⁹Ir, from the density at the nucleus by a straight line that is fitted to the measured shifts of 5 sites. So few sites, none of them in an alloy, make the known error itself unsure, and three of them are complex ions, which we calculated in salts of our own choice. We haven't compared this nucleus's calculated couplings with measured ones.", "Spin–orbit coupling is left out, which can move the gradients at and beside Os. In our tests it moved some heavy elements' by next to nothing, and Bi's in Bi₂Se₃ by over half.", "The gradients are those of the magnetic state, whose order, uneven filling of the orbitals or slight distortion can give a site a gradient or an asymmetry that the structure's symmetry forbids.", "The gradient at Os depends on how its open d shell is filled, which spin–orbit coupling, left out here, can change. In our tests on four salts of Fe with nearly degenerate d orbitals, the splittings were mostly 1.6 to 3 times too large.", "The remaining notes are on the crystal's structure and ground state.", "With spin–orbit coupling a gap in r²SCAN is usually too narrow, so it needn't be nearer the real one than the gap without.", "The magnetic orders were compared without spin–orbit coupling, which is strong on Os, and can change which is lowest.", "r²SCAN can choose the wrong magnetic order, or give one to a crystal that really has none."], "caution": "The crystal's structure or ground state is in some doubt; see the notes after the results.", "values": {"sites": {"Os": {"isomer_shift_mm_per_s": -2.07, "quadrupole_coupling_mm_per_s": 19.89, "Vzz_1e21_V_per_m2": 27.9, "asymmetry": 0.3, "Vzz_axis": "at 88° to its shortest bond (to O)", "contact_hyperfine_field_T": null}}}, "structure": {"cell": {"a": 10.862, "b": 10.182, "c": 6.145, "beta": 105.6}, "sites": [["Rb", "4e", 0, 0.0941, 0.25], ["Rb", "8f", 0.1567, 0.4116, 0.4715], ["Li", "4e", 0, 0.7657, 0.25], ["Os", "4c", 0.25, 0.25, 0], ["O", "8f", 0.0929, 0.3207, 0.0231], ["O", "8f", 0.1575, 0.1466, 0.7528]], "relaxed_in": "r²SCAN", "starting_structure": "a guess, made by putting other elements into another crystal's structure, and relaxing or resizing it with learned potentials"}, "ground_state": {"method": "r²SCAN", "program": "dft", "energy_above_hull_meV_per_atom": 0, "magnetic_order": "antiferromagnetic"}, "notes_on_the_results": {"notes": ["At Os the calculation gives a contact hyperfine field of size 21.2 T.", "By Löwdin's projections in the DFT code, Os's d orbitals hold 6.07 electrons, and dxy + dx²−y² − (dxz + dyz)/2 − dz² is −1.22, with z along the axis of Vzz. These counts move charge from anions to cations, so they compare only between sites with like neighbours, and to about 0.03 electron. A positive imbalance makes Vzz more positive, but uneven p orbitals, which aren't counted, often outweigh it.", "The remaining notes are on the crystal's structure and ground state.", "The ground state's band edges weren't searched for again with spin–orbit coupling, so its gap with that may be too wide.", "Without a U, the gap in r²SCAN of a compound with moments on an open d shell can be several times too narrow."]}, "run_times": {"this_property": ["r²SCAN single point with electric field gradients (36 atoms, 60 k-points, spin-polarised): 56 s on 16 vCPUs (Intel Xeon).", "r²SCAN single point (36 atoms, 60 k-points, spin-polarised): 1.7 min on 16 vCPUs (Intel Xeon).", "Together these used 42 vCPU-minutes."]}}